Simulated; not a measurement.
{"formula": "BaMgTe2O7", "space_group": "Ama2", "property": "surface energy and band edges", "of": {"face": "(0 5 1)", "terminations": ["2 O (out of TeO3), with Te (out of TeO2) at 0.80 Å, MgO2 at 0.92 Å, Ba at 1.02 Å, O at 2.06 Å, Te at 2.20 Å, O (out of 3 O) at 2.46 Å and TeO3 at 2.85 Å beneath it as cut", "2 O (out of 3 O), with Te at 0.90 Å, Mg at 1.03 Å, BaO2 at 1.22 Å, 2 O (out of TeO2) at 1.68 Å, O at 2.22 Å, TeO (out of TeO3) at 2.42 Å and 3 O at 2.82 Å beneath it as cut"]}, "method": {"name": "r²SCAN on a slab", "program": "dft"}, "notes": ["The cut isn't flat, but goes round some atoms.", "The slab's two sides differ, so its energy and stress are their means, and any pair of numbers is in the order of the terminations.", "The slab is bare and stoichiometric. A learned potential (PET-OMat) chose its cut.", "The values leave out spin–orbit coupling.", "The remaining notes are on the crystal's structure and ground state.", "The gap in r²SCAN is typically 20 to 30% too narrow, by our tests."], "caution": "Some of these results are doubtful; see the notes after them.", "values": {"mean_surface_energy_J_per_m2": null, "ionisation_energy_eV": null, "electron_affinity_eV": null}, "structure": {"cell": {"a": 5.579, "b": 15.279, "c": 7.324}, "sites": [["Ba", "4b", 0.25, 0.2088, 0], ["Mg", "4b", 0.25, 0.1175, 0.4856], ["Te", "4b", 0.25, 0.4221, 0.7383], ["Te", "4b", 0.25, 0.4263, 0.2553], ["O", "4a", 0, 0, 0.125], ["O", "4b", 0.25, 0.364, 0.4975], ["O", "4b", 0.25, 0.4857, 0.9641], ["O", "8c", 0.0057, 0.1439, 0.6879], ["O", "8c", 0.0061, 0.3444, 0.8089]], "relaxed_in": "r²SCAN", "starting_structure": "a measured one from the Crystallography Open Database", "slab": {"atoms": 132, "thickness_A": 16.9, "surface_cell": {"a": 5.58, "b": 19.84, "gamma": 90.0}}}, "ground_state": {"method": "r²SCAN", "program": "dft", "energy_above_hull_meV_per_atom": 0, "magnetic_order": "none"}, "notes_on_the_results": {"notes": ["As cut, the slab has an electric field inside, from a polar cut or from charge that passes between its sides, and it wasn't relaxed. Another termination of this face needn't have one. Such a field tilts a slab's levels, and makes its energy depend on its thickness. So its figures are unreliable, and none is given as a value.", "The cut breaks 18.1 Ba–O (2.80 to 3.00 Å) and 1.8 Te–O (1.97 to 2.01 Å) bonds per nm², besides 1.8 Ba–O (3.60 Å) contacts, for the two new faces together."], "on_the_method": {"known_error": "None applies, since it gives no value."}}, "run_times": {"this_property": ["The learned potential PET-OMat, first guess at the structure, which DFT may not use (22 atoms): 9 s on 4 vCPUs (Intel Xeon).", "The learned potential PET-OMat, screening and relaxations of candidate slabs, 4 runs (at most 128 atoms): from 2.1 min (1 face) to 5.4 min (13 faces) on 16 vCPUs, summing to 14 min.", "r²SCAN relaxation in a fixed cell, 2 runs (9 k-points, cell with vacuum): 26 s (44 atoms, 6 steps) and 28 s (66 atoms, 2 steps) on 16 vCPUs (AMD EPYC).", "r²SCAN single point, 6 runs: from 31 s (22 atoms, 48 k-points) to 66 s (44 atoms, 12 k-points, cell with vacuum) on 4 vCPUs (AMD EPYC), summing to 4.2 min.", "r²SCAN single point, 13 runs: from 36 s (66 atoms, 12 k-points, cell with vacuum) to 7.7 min (110 atoms, 50 k-points, cell with vacuum) on 16 vCPUs (AMD EPYC), summing to 39 min.", "r²SCAN single point with band energies (66 atoms, 12 k-points, bands at 22 k-points, cell with vacuum): 95 s on 16 vCPUs (AMD EPYC).", "r²SCAN single point with band energies, 2 runs (22 atoms, bands at 1 k-point): 21 s (36 k-points) and 29 s (32 k-points) on 4 vCPUs (AMD EPYC).", "HSE06 single point with band energies (22 atoms, 36 k-points, bands at 1 k-point): 47 s on 16 vCPUs (AMD EPYC).", "HSE06 single point (44 atoms, 6 k-points, cell with vacuum): 11 min on 16 vCPUs (AMD EPYC).", "Together these used 18 vCPU-hours.", "These runs were for 6 cuts of its faces together."]}}